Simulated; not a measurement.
{"film": "amorphous La₂O₃", "guest": "Pt", "method": "Plane-wave PAW DFT in our DFT code, at Γ, in fixed periodic cells with one added atom of the guest. Many starts were proposed by a learned potential, and r²SCAN found every structure here, with a cutoff of 330 eV, coarse grids and a held total spin. Energies are single points at those structures, with a free spin and the program's search for lower electronic states, in r²SCAN, r²SCAN+rVV10 and PBEsol at 570 eV, and in HSE06 and DD-PBE0 at 510 eV. (The cutoffs are smooth, and the program's warnings quote their upper ends, 10% higher.) Another method may prefer another site, spin or path than r²SCAN's. DD-PBE0 is PBE0 with 1/ε∞ of exact exchange, here 0.24. A full shell with a wide gap was tested for a magnetic state only in r²SCAN. There is no spin–orbit coupling, and no thermal or zero-point term. A cell's highest filled and lowest empty Kohn–Sham levels are given where they lie at the guest, shifted for its images, which can put them outside the gap.", "cells": "The film is modelled by 6 periodic cells, with no surface, which were chosen from 9 for a low energy and a wide gap. First the learned potential PET-MAD-S 1.6 quenched them from the melt at a median rate of about 400 K/ps, with springs to keep hot anions from pairing. r²SCAN, in an earlier build of our DFT code, then aged each by keeping whichever of over 100 local disturbances lowered it, and r²SCAN+rVV10 relaxed it to zero stress. This record uses 2 of them. Cell 2 is left out, as its film partly crystallised during the searches.", "check_against_measurements": "We found no measured energy of solution or charge level to check these against. Ten ions' bonds in silica, two silicate glasses and As₂Se₃ were a mean of 3.7% from those in X-ray absorption, and mostly too long, which missed our mark of 3%. The measured ions have compensating charges nearby, which these lack, and six are in a glass of another composition.", "known_errors": "Cells scatter by a median 0.14 eV, and in 10 trials another seed's first search moved the stablest energy by a mean of 0.15 eV (each about 6% of a typical one), and at worst by 0.65 eV. In cells four times as large, 9 energies at charge +1 moved by a mean of 0.02 eV (about 1%), 16 at +2 by 0.10 eV (2%), and 10 at higher charges by 0.25 eV (5%), and at worst by 0.53 eV. About a tenth of charged sites have a potential that is centred away from the guest, and can be further off. VASP's r²SCAN, at the same structures, differed from 21 energies of solution by a mean of 0.04 eV (1.5%). A search twice as hard found a site over 0.1 eV lower for 16 of 81 charges, and ended that much higher for 3. Real films have rarer and deeper sites, and other defects, than a few small cells do, and their density may differ.", "film_alone": {"atoms_in_a_cell": {"La": 42, "O": 63}, "density_g_per_cm3": 6.2, "r²SCAN_permittivity_at_Γ_as_a_median_of_three_cells": {"static": 26.45, "optical": 4.24}, "gap_at_Γ_eV": {"r²SCAN": 3.77, "r²SCAN+rVV10": 3.68, "PBEsol": 3.3, "HSE06": 4.79, "DD-PBE0": 5.44}}, "definitions": "An energy of solution is that of moving one atom from its own crystal (fcc Pt, relaxed in each semilocal method on a dense mesh), or from the vacuum, to the lowest site found in a cell. Any electrons go to or from the middle of that method's gap. A real contact sets another Fermi level, and each eV higher adds the charge × 1 eV, so a negative energy needn't mean that the metal dissolves. A charge is the whole cell's, and needn't be the guest's oxidation state. Its images are corrected by Kumagai and Oba's scheme. Charges from −1 to +4 were tried. A learned potential relaxed over 100 starts in a cell, in its voids and its bonds, and at each charge r²SCAN relaxed the lowest few and some others. In cell 2 r²SCAN also started from low sites found there for Ir, Mg and Ge. In cell 3 r²SCAN also started from low sites found there for Mo, Co and Au. The guest replaces no atom, so a slow reaction with the film could end lower. A charge has values only if r²SCAN leaves no loose electron, hole or spin in the film in at least half of the cells, though the film's own bonds may take up or give a pair of electrons. A level under 0 or over the gap lies in a band. Two of the film's atoms count as bonded up to 0.33 Å over their covalent radii's sum, unless both are Si, Ge, B or P and they share two or more N, O or C neighbours. A bond is listed as broken or made only if their distance also changes by over 0.5 Å, and a metal's contacts with metals, Si or Ge aren't listed.", "stablest_charge_at_mid-gap": {"r²SCAN": "0", "r²SCAN+rVV10": "0", "PBEsol": "0", "HSE06": "0", "DD-PBE0": "0"}, "its_mean_energy_of_solution_eV": {"from_its_crystal": {"r²SCAN": 0.58, "r²SCAN+rVV10": 0.51, "PBEsol": 0.71}, "from_the_free_atom": {"r²SCAN": -5.09, "r²SCAN+rVV10": -5.6, "PBEsol": -5.71, "HSE06": -4.33, "DD-PBE0": -4.34}}, "references'_moments_μB": {"the_free_atom": 2.0}, "mean_charge_levels_over_the_valence_edge_eV": {"r²SCAN": {"+4/+2": 0.52, "+2/0": 1.36, "0/−1": 3.33}, "r²SCAN+rVV10": {"+4/+2": 0.53, "+2/0": 1.36, "0/−1": 3.31}, "PBEsol": {"+4/+3": 0.2, "+3/+2": 0.39, "+2/0": 1.24, "0/−1": 3.06}, "HSE06": {"+4/+2": 1.09, "+2/0": 2.12, "0/−1": 4.07}, "DD-PBE0": {"+4/+2": 1.42, "+2/0": 2.45, "0/−1": 4.41}}, "methods_agree_on": {"the_stablest_charge": true, "the_sign_from_its_crystal": true, "the_sign_from_the_free_atom": true}, "by_charge": {"−1": {"mean_from_its_crystal_eV": {"r²SCAN": 2.02, "r²SCAN+rVV10": 1.98, "PBEsol": 2.12}, "mean_from_the_free_atom_eV": {"r²SCAN": -3.65, "r²SCAN+rVV10": -4.13, "PBEsol": -4.3, "HSE06": -2.65, "DD-PBE0": -2.65}, "r²SCAN_lowest_sites": {"cell 1": {"from_its_crystal_eV": 1.83, "charge_correction_in_that_eV": 0.04, "film's_bonds_changed": {"broken": {"La–O": 6}, "made": {"La–O": 6}}, "neighbours_Å": "O 2.01, O 2.03, La 3.09, La 3.22", "guest's_Bader_charge_e": -0.57, "cell's_moment_μB": 1.0, "guest's_Hirshfeld_moment_μB": 0.12, "atoms_within_3.6_Å_of_the_guest_xyz": "O 1.74 -1.01 0.01; O -1.79 0.96 0.08; La 0.26 -2.34 -2.00; La -1.73 1.18 2.38; La -1.80 -2.46 1.04; La 2.46 0.66 1.99; La -0.93 3.07 -0.76; O -1.27 -0.79 -3.02; O 0.43 0.52 3.37; La -3.03 -0.04 -1.62"}, "cell 3": {"from_its_crystal_eV": 2.21, "charge_correction_in_that_eV": 0.08, "film's_bonds_changed": {"made": {"La–O": 1}}, "neighbours_Å": "O 2.06, La 2.91, La 3.21, La 3.42", "guest's_Bader_charge_e": -0.73, "cell's_moment_μB": 1.0, "guest's_Hirshfeld_moment_μB": 0.5, "highest_filled_level": {"over_the_film's_valence_edge_eV": 1.36, "share_on_the_guest": 0.46}, "lowest_empty_level": {"over_the_film's_valence_edge_eV": 2.9, "share_on_the_guest": 0.48}, "atoms_within_3.6_Å_of_the_guest_xyz": "O 0.47 -0.96 1.76; La 2.22 1.33 -1.32; O -2.22 -1.23 -1.71; La -0.09 -2.05 -2.46; O 1.62 -0.39 -2.91; La 2.79 -0.78 1.79; La -2.43 1.17 -2.10; O -1.90 2.83 -0.32; La -0.96 -0.03 3.38"}}}, "0": {"mean_from_its_crystal_eV": {"r²SCAN": 0.58, "r²SCAN+rVV10": 0.51, "PBEsol": 0.71}, "mean_from_the_free_atom_eV": {"r²SCAN": -5.09, "r²SCAN+rVV10": -5.6, "PBEsol": -5.71, "HSE06": -4.33, "DD-PBE0": -4.34}, "r²SCAN_lowest_sites": {"cell 1": {"from_its_crystal_eV": 0.32, "film's_bonds_changed": "none", "neighbours_Å": "O 1.98, O 2.04, La 3.12, La 3.63", "guest's_Bader_charge_e": -0.26, "cell's_moment_μB": 0, "highest_filled_level": {"over_the_film's_valence_edge_eV": 0.94, "share_on_the_guest": 0.58}, "atoms_within_3.6_Å_of_the_guest_xyz": "O 1.77 -0.86 0.22; O -1.82 0.91 0.06; La -1.77 -2.46 0.75; La -1.88 1.11 2.35; La 2.43 0.67 2.09; La -1.11 3.07 -0.84; O 0.30 0.50 3.42; La -3.09 0.01 -1.71; O -1.42 -1.22 -3.00"}, "cell 3": {"from_its_crystal_eV": 0.84, "film's_bonds_changed": {"broken": {"La–O": 1}, "made": {"La–O": 1}}, "neighbours_Å": "O 2.04, O 2.08, La 3.05, La 3.68", "guest's_Bader_charge_e": -0.22, "cell's_moment_μB": 0, "highest_filled_level": {"over_the_film's_valence_edge_eV": 0.82, "share_on_the_guest": 0.61}, "atoms_within_3.6_Å_of_the_guest_xyz": "O 0.83 -1.61 0.96; O -1.09 1.67 -0.59; La 2.56 0.58 -1.56; O -0.68 1.66 2.57; La -1.97 0.30 -2.47; La -0.40 -0.84 3.03; La 0.33 3.12 0.89; La -2.85 1.24 1.11; O -2.51 -0.96 1.92; O -1.68 -2.07 -2.04; O 2.38 2.43 -0.04"}}}, "+1": {"mean_from_its_crystal_eV": {"r²SCAN": 1.41, "r²SCAN+rVV10": 1.28, "PBEsol": 1.61}, "mean_from_the_free_atom_eV": {"r²SCAN": -4.26, "r²SCAN+rVV10": -4.83, "PBEsol": -4.81, "HSE06": -3.63, "DD-PBE0": -3.65}, "r²SCAN_lowest_sites": {"cell 1": {"from_its_crystal_eV": 1.3, "charge_correction_in_that_eV": 0.05, "film's_bonds_changed": "none", "neighbours_Å": "O 1.89, O 1.94, La 3.18, La 3.61", "guest's_Bader_charge_e": 0.13, "cell's_moment_μB": 1.0, "guest's_Hirshfeld_moment_μB": 0.57, "highest_filled_level": {"over_the_film's_valence_edge_eV": 0.47, "share_on_the_guest": 0.5}, "lowest_empty_level": {"over_the_film's_valence_edge_eV": 0.99, "share_on_the_guest": 0.55}, "atoms_within_3.6_Å_of_the_guest_xyz": "O 1.69 -0.81 0.25; O -1.76 0.79 0.15; La -1.89 -2.43 0.81; La 2.41 0.75 2.17; La -2.00 1.19 2.47; La -1.19 3.13 -0.76; O -1.48 -1.17 -2.93; O 0.22 0.56 3.43"}, "cell 3": {"from_its_crystal_eV": 1.52, "charge_correction_in_that_eV": 0.02, "film's_bonds_changed": {"made": {"La–O": 1}}, "neighbours_Å": "O 2.05, O 2.11, O 2.24, La 2.95, La 3.31", "guest's_Bader_charge_e": 0.21, "cell's_moment_μB": 1.0, "guest's_Hirshfeld_moment_μB": 0.59, "highest_filled_level": {"over_the_film's_valence_edge_eV": 0.76, "share_on_the_guest": 0.46}, "lowest_empty_level": {"over_the_film's_valence_edge_eV": 2.27, "share_on_the_guest": 0.55}, "atoms_within_3.6_Å_of_the_guest_xyz": "O -0.28 -0.92 1.81; O 0.04 1.39 -1.58; O -2.02 -0.68 -0.67; La -2.18 1.96 0.36; La 1.47 -2.73 -1.15; O 2.38 1.83 1.57; O 0.24 -1.80 -2.94; La 0.71 1.20 3.18; O -0.50 3.04 1.63; La 1.31 3.28 0.08; La -1.85 -3.01 0.35; O 3.00 -1.75 0.77"}}}, "+2": {"mean_from_its_crystal_eV": {"r²SCAN": 1.63, "r²SCAN+rVV10": 1.47, "PBEsol": 1.52}, "mean_from_the_free_atom_eV": {"r²SCAN": -4.04, "r²SCAN+rVV10": -4.64, "PBEsol": -4.9, "HSE06": -3.79, "DD-PBE0": -3.8}, "r²SCAN_lowest_sites": {"cell 1": {"from_its_crystal_eV": 1.79, "charge_correction_in_that_eV": 0.24, "film's_bonds_changed": {"broken": {"La–O": 9}, "made": {"La–O": 6}}, "neighbours_Å": "O 2.01, O 2.04, O 2.06, O 2.12, La 3.63", "guest's_Bader_charge_e": 0.69, "cell's_moment_μB": 0, "highest_filled_level": {"over_the_film's_valence_edge_eV": 0.31, "share_on_the_guest": 0.45}, "lowest_empty_level": {"over_the_film's_valence_edge_eV": 3.26, "share_on_the_guest": 0.36}, "atoms_within_3.6_Å_of_the_guest_xyz": "O -0.07 -1.99 -0.25; O -2.03 0.02 0.09; O 2.06 0.04 -0.02; O 0.21 2.05 0.49; La 1.86 0.22 2.40; La -1.78 2.54 -0.85; La 2.15 2.27 -1.11; La -2.42 0.67 2.34; O -0.31 0.00 3.48; O 1.03 -1.49 -3.10"}, "cell 3": {"from_its_crystal_eV": 1.47, "charge_correction_in_that_eV": 0.14, "film's_bonds_changed": {"broken": {"La–O": 5}, "made": {"La–O": 9}}, "neighbours_Å": "O 1.99, O 2.03, O 2.07, O 2.12", "guest's_Bader_charge_e": 0.67, "cell's_moment_μB": 0, "highest_filled_level": {"over_the_film's_valence_edge_eV": 0.6, "share_on_the_guest": 0.47}, "atoms_within_3.6_Å_of_the_guest_xyz": "O -0.13 1.47 1.33; O 0.29 -1.27 1.55; O -0.14 1.31 -1.60; O 0.26 -1.60 -1.37; La 2.17 -2.13 -0.03; La 1.28 2.81 -0.18; La -1.25 -2.91 0.27; La -1.27 -0.59 -3.04; O -2.74 -1.45 -1.41"}}}, "+3": {"mean_from_its_crystal_eV": {"r²SCAN": 3.02, "r²SCAN+rVV10": 2.82, "PBEsol": 2.78}, "mean_from_the_free_atom_eV": {"r²SCAN": -2.65, "r²SCAN+rVV10": -3.29, "PBEsol": -3.63, "HSE06": -2.39, "DD-PBE0": -2.41}, "r²SCAN_lowest_sites": {"cell 1": {"from_its_crystal_eV": 3.38, "charge_correction_in_that_eV": 0.55, "film's_bonds_changed": {"broken": {"La–O": 11}, "made": {"La–O": 7}}, "neighbours_Å": "O 1.92, O 1.97, O 2.00, O 2.05, La 3.65", "guest's_Bader_charge_e": 0.98, "cell's_moment_μB": 1.0, "guest's_Hirshfeld_moment_μB": 0.46, "highest_filled_level": {"over_the_film's_valence_edge_eV": -0.28, "share_on_the_guest": 0.37}, "lowest_empty_level": {"over_the_film's_valence_edge_eV": 0.31, "share_on_the_guest": 0.43}, "atoms_within_3.6_Å_of_the_guest_xyz": "O -0.04 -1.90 -0.27; O -1.97 0.10 0.04; O 2.00 0.05 -0.01; O 0.18 1.99 0.46; La 1.94 0.27 2.42; La -1.75 2.65 -0.92; La 2.23 2.29 -1.14; La -2.37 0.75 2.33; O -0.24 0.06 3.45; O 1.10 -1.41 -3.10"}, "cell 3": {"from_its_crystal_eV": 2.66, "charge_correction_in_that_eV": 0.39, "film's_bonds_changed": {"broken": {"La–O": 6}, "made": {"La–O": 10}}, "neighbours_Å": "O 1.91, O 1.97, O 2.01, O 2.04", "guest's_Bader_charge_e": 0.99, "cell's_moment_μB": 1.0, "guest's_Hirshfeld_moment_μB": 0.49, "highest_filled_level": {"over_the_film's_valence_edge_eV": 0.13, "share_on_the_guest": 0.39}, "lowest_empty_level": {"over_the_film's_valence_edge_eV": 0.67, "share_on_the_guest": 0.46}, "atoms_within_3.6_Å_of_the_guest_xyz": "O -0.16 1.42 1.27; O 0.29 -1.30 1.45; O -0.11 1.24 -1.57; O 0.26 -1.54 -1.31; La 2.22 -2.26 -0.12; La 1.37 2.87 -0.23; La -1.26 -2.99 0.22; La -1.27 -0.65 -3.10; O -2.70 -1.53 -1.45"}}}, "+4": {"mean_from_its_crystal_eV": {"r²SCAN": 4.37, "r²SCAN+rVV10": 4.09, "PBEsol": 4.23}, "mean_from_the_free_atom_eV": {"r²SCAN": -1.3, "r²SCAN+rVV10": -2.02, "PBEsol": -2.18, "HSE06": -1.17, "DD-PBE0": -1.2}, "r²SCAN_lowest_sites": {"cell 1": {"from_its_crystal_eV": 4.94, "charge_correction_in_that_eV": 0.72, "film's_bonds_changed": {"broken": {"La–O": 5}, "made": {"La–O": 1}}, "neighbours_Å": "O 2.00, O 2.03, O 2.05, O 2.08, O 2.10, O 2.14", "guest's_Bader_charge_e": 1.45, "cell's_moment_μB": 0, "highest_filled_level": {"over_the_film's_valence_edge_eV": -0.31, "share_on_the_guest": 0.22}, "lowest_empty_level": {"over_the_film's_valence_edge_eV": 2.27, "share_on_the_guest": 0.43}, "atoms_within_3.6_Å_of_the_guest_xyz": "O 1.26 0.00 -1.56; O 1.16 -1.31 1.03; O -0.95 -1.50 -1.03; O -1.08 1.54 -0.90; O -1.47 -0.21 1.49; O 1.26 1.43 0.96; La -0.04 1.14 2.94; La 1.26 -2.82 -0.87; La -1.53 0.27 -2.88; La 3.24 0.66 -0.13; La 0.47 3.25 -0.44; La -0.78 -2.58 2.12; La -3.03 1.59 0.66"}, "cell 3": {"from_its_crystal_eV": 3.79, "charge_correction_in_that_eV": 0.61, "film's_bonds_changed": {"broken": {"La–O": 9}, "made": {"La–O": 9}}, "neighbours_Å": "O 2.05, O 2.05, O 2.06, O 2.08, O 2.10, O 2.10", "guest's_Bader_charge_e": 1.49, "cell's_moment_μB": 0, "highest_filled_level": {"over_the_film's_valence_edge_eV": -0.21, "share_on_the_guest": 0.35}, "lowest_empty_level": {"over_the_film's_valence_edge_eV": 2.45, "share_on_the_guest": 0.41}, "atoms_within_3.6_Å_of_the_guest_xyz": "O -0.56 -1.24 -1.53; O -1.24 1.38 -0.88; O -1.33 -0.53 1.49; O 1.50 0.69 -1.26; O 0.74 1.32 1.45; O 1.13 -1.55 0.87; La 2.89 0.14 0.74; La -1.20 2.81 1.00; La 0.48 -3.14 -0.83"}}}}, "doubts": ["Some of these results are doubtful; see the notes after them."], "notes_on_the_results": {"doubts": ["At charge −1 in cell 1, the program questions the state or energy in r²SCAN+rVV10 and PBEsol (reoriented_spins)."]}, "run_times": ["the guest's starting places, by geometry alone, 2 runs: 6 s each on 4 vCPUs (AMD EPYC 9755).", "relaxations with a learned potential, and not DFT, 24 runs (106 atoms): 3 to 15 s each on one shared H100.", "relaxations at each charge, in r²SCAN at the searches' cutoff, in our DFT code, 2 runs (106 atoms): 383 to 419 s each on one H100.", "single points in r²SCAN, then r²SCAN+rVV10, then PBEsol, with the search for lower states, in our DFT code, 14 runs (105 to 106 atoms): 85 to 524 s each on 8 vCPUs (AMD EPYC, AMD EPYC 9755).", "single points in HSE06, then DD-PBE0, with the search for lower states, in our DFT code, 2 runs (105 atoms): 14 to 15 s each on one H200.", "relaxations of the film with the guest taken out, in r²SCAN at the searches' cutoff, in our DFT code, 2 runs (105 atoms): 1,703 to 1,951 s each on 4 vCPUs (AMD EPYC 9755).", "single points in r²SCAN, with the search for lower states, in our DFT code, 2 runs (105 atoms): 260 to 300 s each on 8 vCPUs (AMD EPYC 9755).", "single points in HSE06, then DD-PBE0, with the search for lower states, in our DFT code, 12 runs (106 atoms): 31 to 53 s each on one H100.", "relaxations at each charge, in r²SCAN at the searches' cutoff, in our DFT code, 6 runs (106 atoms): 1,584 to 2,850 s each on 4 vCPUs (AMD EPYC 9755).", "the free atom in r²SCAN, in our DFT code (1 atoms): 597 s on 8 vCPUs (Intel Xeon).", "the free atom in r²SCAN+rVV10, in our DFT code (1 atoms): 1,055 s on 8 vCPUs (Intel Xeon).", "the free atom in PBEsol, in our DFT code (1 atoms): 42 s on 8 vCPUs (AMD EPYC).", "the free atom in HSE06, in our DFT code (1 atoms): 280 s on 8 vCPUs (Intel Xeon).", "the free atom in DD-PBE0, in our DFT code (1 atoms): 108 s on 8 vCPUs (AMD EPYC).", "the guest's own crystal, relaxed in r²SCAN, in our DFT code (1 atoms): 18 s on 8 vCPUs (Intel Xeon).", "the guest's own crystal, relaxed in r²SCAN+rVV10, in our DFT code (1 atoms): 19 s on 8 vCPUs (Intel Xeon).", "the guest's own crystal, relaxed in PBEsol, in our DFT code (1 atoms): 13 s on 8 vCPUs (Intel Xeon)."]}